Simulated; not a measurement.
{"formula": "Tl2CrI6", "space_group": "Fm-3m", "property": "band gap", "method": {"name": "HSE06, without phonons or spin–orbit coupling", "program": "dft", "known_error": "In our tests HSE06 left no gap in two magnets that are measured to have one of about 1 eV or more."}, "notes": ["The calculation keeps the crystal's symmetry, so it could miss a gap that needs orbitals or charges to order, or atoms to pair.", "The remaining notes are on the crystal's structure and ground state.", "r²SCAN+U+rVV10 can choose the wrong magnetic order, or give one to a crystal that really has none."], "caution": "The crystal's structure or ground state is in some doubt; see the notes after the results.", "structure": {"cell": {"a": 10.936}, "sites": [["Tl", "8c", 0.25, 0.25, 0.25], ["Cr", "4a", 0, 0, 0], ["I", "24e", 0.2472, 0, 0]], "relaxed_in": "r²SCAN+U+rVV10 (U = 1 eV on Cr)", "starting_structure": "a guess, made by putting other elements into a structure that a learned potential had relaxed, and scaling its cell"}, "values": {"band_gap_eV": 0.0, "sizes_of_the_largest_moments_within_atomic_spheres_μB": {"Cr": 3.1}}, "ground_state": {"method": "r²SCAN+U+rVV10", "program": "dft", "energy_above_hull_meV_per_atom": 74, "band_gap_eV": 0.0, "band_gap_with_spin_orbit_eV": 0.0, "magnetic_order": "antiferromagnetic"}, "notes_on_the_results": {"notes": ["The remaining notes are on the crystal's structure and ground state.", "In its magnetic order, a distortion strains the crystal by up to 0.6% and shifts atoms by up to 0.01 Å, which is averaged out in the structure that is given.", "The crystal comes out as a metal with its U, which suits insulators: a U favours moments, and an order of charges or orbitals that would open a gap can be missed.", "Spin–orbit coupling takes the ground state's density of states at the Fermi level from 0.54 to 0.65 per eV per atom."]}, "run_times": {"this_property": ["HSE06 single point with band energies, 2 runs (18 atoms, 32 k-points, bands at 3 k-points, spin-polarised): 97 s to 2.0 min each on 32 vCPUs (Intel Xeon).", "PBEsol+U single point, 6 runs (18 atoms, 4 k-points, spin-polarised): 11 to 16 s each on 4 vCPUs (Intel Xeon), summing to 84 s.", "PBEsol+U search for the lowest filling of the orbitals (18 atoms, 4 k-points, spin-polarised, light settings): 20 s on 4 vCPUs (Intel Xeon).", "Together these used 2.1 vCPU-hours."]}}